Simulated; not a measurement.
{"reaction": "[V(H₂O)₆]³⁺ + C₆H₅O₇³⁻ ⇌ [V(C₆H₅O₇)(H₂O)₃] + 3 H₂O", "what": "Binding of C₆H₅O₇³⁻, to give V(III) with 1 × citrate, at a net charge of 0", "ligand": {"name": "citrate", "as_a_neutral_molecule": "C₆H₈O₇", "SMILES_without_its_movable_protons,_and_with_its_donors_numbered": "[O-:1]C(CC([O-:4])=[O:5])(CC([O-:6])=[O:7])C([O-:2])=[O:3]"}, "about": "An equilibrium in water at 25 °C and infinite dilution, of the sort that decides what wet etches, cleans and polishes dissolve and keep in solution. A complex here has one central atom, and is given in its lowest form found, with whatever number of bound waters that has. Ions and ligands are crossed to fill series, so many of these species would really precipitate, polymerise or react further, or form too slowly to be seen, and none of that is considered.", "series": ["Binding of C₆H₅O₇³⁻, to give M(III) with 1 × citrate, at a net charge of 0", "Binding of L, with a charge of −3, to give V(III) with 1 × L, at a net charge of 0", "Binding of C₆H₅O₇³⁻, to give V(III) with n × citrate, at a net charge of +3 − 3n"], "method": {"solvent": "There are two models of the water, both inside a continuum. The fuller one gives each solute 12 explicit outer waters, beyond any that are bound to its centre. The other has no outer waters. The continuum has no hydrogen bonds, and hydrates small or highly charged ions too weakly, so without outer waters a reaction that neutralises charge is often too favourable by many powers of ten.", "structures": "The learned potential OrbMol-v2, with a cheap continuum and corrections from DFT, searched the number of bound waters, the donors, the protons' places, the shape and the conformation. The lowest forms were then relaxed in B3LYP-D4 by PySCF, in C-PCM water with SMD's radii, with def2-SVP on H to F, def2-TZVP on heavier atoms (less the main groups' f functions), and diffuse functions on N, chalcogens and halogens. They were ranked by their free energy in ωB97M-V, the main method, less 8 kJ/mol for each bound water, which is our estimate of its gain from outer waters. The lowest was given outer waters, as were any close second and any likely form with one or two more bound waters, which may last only among outer ones. The lowest of those was then taken, by that method and the potential's vibrations, or by DFT's own where those were in doubt. It's used in every method. The model with no outer waters uses the form from which that cluster was begun, which needn't be its own lowest. Except under its clusters, a species is described below as it is with no outer waters.", "outer_waters": "The learned potential searched about 250 arrangements of the outer waters on that form, and B3LYP-D4 relaxed the whole of the likeliest cluster in which the solute keeps its protons and ligands. Its vibrations are from one-sided differences of DFT's forces, less the potential's estimate of their anharmonic error. A solute X has the chemical potential of X(H₂O)₁₂, less that of (H₂O)₁₂ at a twelfth of the liquid's concentration. One minimum so stands for the liquid's many arrangements. Bound waters may come off as it relaxes, which leaves more than 12 outer ones, and those further ones are subtracted at water's own chemical potential. The solute's conformation isn't searched again among the waters, so it may keep an inner hydrogen bond that they would really open. A free ligand, or an ion with only water's ligands, usually has the mean of two or three independent searches. Any CCSD(T) value with outer waters is ωB97M-V's, plus what CCSD(T) changes in the reaction without them, in which each proton is for this counted as H₃O⁺ less H₂O. There is none if a species has another form among the waters.", "free_energies": "All methods share the terms for nuclear motion: a rigid rotor with B3LYP-D4's unscaled harmonic vibrations, from differences of its forces, with Grimme's free-rotor entropy for modes under about 100 cm⁻¹. Small imaginary wavenumbers, which waters' nearly free turns often give, count as real. The terms include the spin's multiplicity and the symmetry number, which for a complex and its clusters is that of its donors on the nearest ideal polyhedron, halved if it's chiral and its ligand isn't. A linear complex has the whole molecule's, if that is larger. Other forms, conformers and orbital degeneracy aren't counted. Solutes are at 1 mol/L, and water is the pure liquid.", "energies": "Final energies are single points by PySCF, in the def2-TZVPD basis with density fitting, in SMD's continuum of water at 25 °C, with SMD18's radii for Br and I and at least 2 Å for each metal. Elements past Kr have def2's scalar-relativistic core potentials, and there is no other relativity, no spin–orbit coupling and no counterpoise correction. The second continuum is C-PCM, with 1.2 times the van der Waals radii (1.32 Å for H, and at least 2.4 Å for metals) and no surface tensions. The values in a vacuum are on the same structures. There most ions with two or more negative charges don't bind their last electrons, which only the basis holds in. Open shells are unrestricted. Several fillings of the centre's open shell were tried where its levels lie close.", "water": "With outer waters, a water molecule's chemical potential is the step from (H₂O)₁₂ to (H₂O)₁₃, by the means of about 16 searches of each. Without them, it's that of one molecule in the continuum, at 55.34 mol/L.", "properties": "Charges, spins and Wiberg's bond orders are of ωB97M-V's orbitals in SMD, in intrinsic atomic orbitals that are built on the free atoms' Hartree–Fock orbitals. The frontier levels are that calculation's too, where the lowest empty one is often a diffuse state, and the dipole is about the centre of mass.", "tests": "Of 464 species that were searched again with twice the starts, 13 came out over 14 kJ/mol lower with outer waters, which is 2.5 powers of ten in a constant, and 13 as much higher. The largest fall was 25 kJ/mol. Of 925 searches of outer waters on ions that had several, 1 ended over 25 kJ/mol above their middle one, or the lower of two. Such a stray is left out, but wouldn't be noticed in a complex with a ligand, which nearly always has only one. In 189 reactions with no outer waters, ωB97M-V/def2-QZVPPD was 2.9 kJ/mol from the main method on average (4.2% of their free energies' mean size). In 189 reactions with no outer waters, ωB97M-V by Psi4 was 0.9 kJ/mol from the main method on average (1.3% of their free energies' mean size).", "runs": "The runs below include those on rival forms, whose warnings needn't apply to the forms that are used."}, "results": [{"model": "with 12 outer waters", "equation": "[V(H₂O)₆]³⁺ + C₆H₅O₇³⁻ ⇌ [V(C₆H₅O₇)(H₂O)₃] + 3 H₂O", "known_error": "Against 553 binding constants that were measured, or follow from measured constants, ωB97M-V's values with 12 outer waters were 2.5 powers of ten off on average (50% of their mean size), with a mean error of +1.8. The other methods' average misses were: PBE0-D3(BJ) 3.3, r²SCAN-D4 2.9, CCSD(T) 2.5 (on 131). Between like-charged cases that differ only in the ion or the ligand, the 2741 changes were off by 67% of their measured mean size, and 92% of the 1754 of a power of ten or more had the right sign. Within one oxidation state, the 2708 changes were off by 67% of their measured mean size, and 92% of the 1736 of a power of ten or more had the right sign. The check of ωB97M-V, whose marks were 2 powers of ten, 50% and 85%, was missed. For the 80 with a ligand that we class, like this one, as binding by three or more donors, the mean error was +6.2, with a standard deviation of 4.0. For the 7 with this case's charges, the mean error was +5.8, with a standard deviation of 2.9. For the 14 with this ligand, the mean error was +4.2, with a standard deviation of 1.5. Too few have this ion to give an error for those.", "scatter": "Independent searches of one solute's outer waters scatter by about 6 kJ/mol, which here is a standard deviation of about 1.3 in the value.", "log₁₀ K of binding": {"ωB97M-V": 14.0, "PBE0-D3(BJ)": 17.7, "r²SCAN-D4": 18.1}, "agreement": "The 3 methods agree in sign, and span 4.1, or 29% of ωB97M-V's value. They share the structures and the model of the water, whose errors aren't in that spread."}, {"model": "with no outer waters", "equation": "[V(H₂O)₆]³⁺ + C₆H₅O₇³⁻ ⇌ [V(C₆H₅O₇)(H₂O)₃] + 3 H₂O", "known_error": "Against 553 binding constants that were measured, or follow from measured constants, ωB97M-V's values with no outer waters were 9.3 powers of ten off on average (185% of their mean size), with a mean error of +9.3. The other methods' average misses were: PBE0-D3(BJ) 10.0, r²SCAN-D4 10.1, LC-ωPBE-D3(BJ) 10.4, CCSD(T) 9.1 (on 188). Between like-charged cases that differ only in the ion or the ligand, the 2741 changes were off by 121% of their measured mean size, and 93% of the 1754 of a power of ten or more had the right sign. Within one oxidation state, the 2708 changes were off by 120% of their measured mean size, and 93% of the 1736 of a power of ten or more had the right sign. The check of ωB97M-V, whose marks were 2 powers of ten, 50% and 85%, was missed. For the 80 with a ligand that we class, like this one, as binding by three or more donors, the mean error was +16.8, with a standard deviation of 9.9. For the 7 with this case's charges, the mean error was +27.5, with a standard deviation of 6.1. For the 14 with this ligand, the mean error was +14.1, with a standard deviation of 5.5. Too few have this ion to give an error for those.", "log₁₀ K of binding": {"ωB97M-V": 38.1, "PBE0-D3(BJ)": 40.4, "r²SCAN-D4": 40.9, "LC-ωPBE-D3(BJ)": 39.9}, "agreement": "The 4 methods agree in sign, and span 2.8, or 7% of ωB97M-V's value. They share the structures and the model of the water, whose errors aren't in that spread.", "in_another_continuum": {"ωB97M-V in C-PCM": 57.8}}], "free_energy's_parts_kJ_per_mol": {"ωB97M-V energy in a vacuum": -3405.1, "ωB97M-V SMD solvation": 3224.9, "B3LYP-D4 nuclear motion, with spin and symmetry": -37.3, "total with no outer waters": -217.5, "ωB97M-V change to the model with outer waters": 137.8, "total with 12 outer waters": -79.7}, "species": [{"species": "[V(H₂O)₆]³⁺", "spin": "triplet", "spins_tried": ["triplet"], "ωB97M-V_⟨S²⟩": 2.004, "coordination_number": 6, "shape": "octahedral", "bonds_to_the_centre": [{"donor": "H₂O", "B3LYP-D4_lengths_Å": [2.014, 2.016, 2.017, 2.018, 2.018, 2.019], "ωB97M-V_bond_orders": [0.4, 0.39, 0.39, 0.39, 0.39, 0.39]}], "ωB97M-V_charges_e": {"V": 1.59, "H₂O, on average": 0.24}, "ωB97M-V_spin_on_the_centre": 1.97, "most_positive_proton": {"on": "O", "ωB97M-V_charge_e": 0.457, "B3LYP-D4_bond_length_Å": 0.973}, "ωB97M-V_levels_eV": {"highest filled": -11.356, "lowest empty": -1.469}, "ωB97M-V_dipole_D": 0.09, "ωB97M-V_SMD_solvation_energy_kJ_per_mol": -1958.1, "B3LYP-D4_zero_point_energy_kJ_per_mol": 390.8, "B3LYP-D4_symmetric_stretch_of_the_bonds_to_the_centre_cm⁻¹": 462, "symmetry_number": 24, "searched": {"relaxations by the learned potential": 396, "constitutions ranked by DFT": 11, "forms that DFT began to relax": 12}, "other_forms": [{"form": "[V(H₂O)₇]³⁺", "spin": "triplet", "shape": "capped octahedral", "donors": {"H₂O": 7}, "free_energy_above_it_with_no_outer_waters_kJ_per_mol": {"ωB97M-V": 31.0, "PBE0-D3(BJ)": 37.1, "r²SCAN-D4": 25.1, "LC-ωPBE-D3(BJ)": 40.8}}], "its_clusters_with_outer_waters": [{"hydrogen_bonds_given_to_the_outer_waters": 12, "hydrogen_bonds_taken_from_them": 0, "ωB97M-V_charge_on_them_e": 1.01, "B3LYP-D4_bonds_to_the_centre_Å": {"H₂O": [1.997, 2.002, 2.017, 2.025, 2.027, 2.049]}, "ωB97M-V_chemical_potential_less_that_with_no_outer_waters_kJ_per_mol": -100.6}, {"hydrogen_bonds_given_to_the_outer_waters": 12, "hydrogen_bonds_taken_from_them": 0, "ωB97M-V_charge_on_them_e": 1.0, "B3LYP-D4_bonds_to_the_centre_Å": {"H₂O": [1.995, 2.015, 2.022, 2.028, 2.03, 2.049]}, "ωB97M-V_chemical_potential_less_that_with_no_outer_waters_kJ_per_mol": -93.8}, {"hydrogen_bonds_given_to_the_outer_waters": 12, "hydrogen_bonds_taken_from_them": 0, "ωB97M-V_charge_on_them_e": 1.02, "B3LYP-D4_bonds_to_the_centre_Å": {"H₂O": [1.991, 2.0, 2.016, 2.017, 2.039, 2.046]}, "ωB97M-V_chemical_potential_less_that_with_no_outer_waters_kJ_per_mol": -111.9}]}, {"species": "C₆H₅O₇³⁻", "spin": "singlet", "the_ligands'_movable_protons_are_on": {"alcohol O": 1}, "most_positive_proton": {"on": "O", "ωB97M-V_charge_e": 0.385, "B3LYP-D4_bond_length_Å": 0.98}, "ωB97M-V_most_negative_donor's_charge_e": -0.79, "ωB97M-V_levels_eV": {"highest filled": -9.117, "lowest empty": 1.081}, "ωB97M-V_dipole_D": 4.81, "ωB97M-V_SMD_solvation_energy_kJ_per_mol": -1658.4, "B3LYP-D4_zero_point_energy_kJ_per_mol": 300.8, "symmetry_number": 1, "searched": {"relaxations by the learned potential": 264, "constitutions ranked by DFT": 3, "forms that DFT began to relax": 4}, "its_clusters_with_outer_waters": [{"hydrogen_bonds_given_to_the_outer_waters": 0, "hydrogen_bonds_taken_from_them": 10, "ωB97M-V_charge_on_them_e": -0.82, "ωB97M-V_chemical_potential_less_that_with_no_outer_waters_kJ_per_mol": -39.9}, {"hydrogen_bonds_given_to_the_outer_waters": 0, "hydrogen_bonds_taken_from_them": 12, "ωB97M-V_charge_on_them_e": -0.9, "ωB97M-V_chemical_potential_less_that_with_no_outer_waters_kJ_per_mol": -43.4}, {"hydrogen_bonds_given_to_the_outer_waters": 0, "hydrogen_bonds_taken_from_them": 12, "ωB97M-V_charge_on_them_e": -0.86, "ωB97M-V_chemical_potential_less_that_with_no_outer_waters_kJ_per_mol": -43.7}]}, {"species": "[V(C₆H₅O₇)(H₂O)₃]", "spin": "triplet", "spins_tried": ["triplet"], "ωB97M-V_⟨S²⟩": 2.008, "coordination_number": 6, "shape": "octahedral", "opposite_each_other": ["H₂O and alcohol O of C₆H₅O₇", "H₂O and carboxyl O (like atom 2) of C₆H₅O₇", "H₂O and carboxyl O (like atom 4) of C₆H₅O₇"], "bonds_to_the_centre": [{"donor": "alcohol O of C₆H₅O₇", "B3LYP-D4_lengths_Å": [1.865], "ωB97M-V_bond_orders": [0.72]}, {"donor": "carboxyl O (like atom 4) of C₆H₅O₇", "B3LYP-D4_lengths_Å": [1.973], "ωB97M-V_bond_orders": [0.46]}, {"donor": "carboxyl O (like atom 2) of C₆H₅O₇", "B3LYP-D4_lengths_Å": [2.017], "ωB97M-V_bond_orders": [0.41]}, {"donor": "H₂O", "B3LYP-D4_lengths_Å": [2.077, 2.093, 2.131], "ωB97M-V_bond_orders": [0.31, 0.29, 0.27]}], "ωB97M-V_charges_e": {"V": 1.45, "C₆H₅O₇": -1.97, "H₂O, on average": 0.17}, "ωB97M-V_spin_on_the_centre": 1.98, "the_ligands'_movable_protons_are_on": {"carboxyl O (like atom 4)": 1}, "most_positive_proton": {"on": "O", "ωB97M-V_charge_e": 0.448, "B3LYP-D4_bond_length_Å": 0.972}, "ωB97M-V_levels_eV": {"highest filled": -9.416, "lowest empty": 0.057}, "ωB97M-V_dipole_D": 25.15, "ωB97M-V_SMD_solvation_energy_kJ_per_mol": -299.3, "B3LYP-D4_zero_point_energy_kJ_per_mol": 506.5, "symmetry_number": 0.5, "searched": {"relaxations by the learned potential": 308, "constitutions ranked by DFT": 32, "forms that DFT began to relax": 9}, "other_forms": [{"form": "[V(C₆H₅O₇)(H₂O)₄]", "spin": "triplet", "shape": "capped trigonal prismatic", "donors": {"alcohol O of C₆H₅O₇": 1, "carboxyl O (like atom 4) of C₆H₅O₇": 1, "carboxyl O (like atom 2) of C₆H₅O₇": 1, "H₂O": 4}, "the_ligands'_movable_protons_are_on": {"carboxyl O (like atom 4)": 1}, "free_energy_above_it_with_no_outer_waters_kJ_per_mol": {"ωB97M-V": 30.7, "PBE0-D3(BJ)": 37.7, "r²SCAN-D4": 28.8, "LC-ωPBE-D3(BJ)": 39.5}}], "B3LYP-D4_harmonic_wavenumbers_cm⁻¹": "88i 50 56 70 79 85 103 116 127 144 147 159 164 203 218 236 243 269 280 284 308 328 343 356 375 389 403 421 450 455 527 548 555 592 610 622 627 644 672 727 781 810 855 880 900 912 926 961 1052 1105 1139 1240 1250 1289 1318 1334 1364 1373 1398 1403 1459 1573 1576 1579 1626 1672 1747 3031 3054 3057 3124 3155 3736 3738 3740 3810 3816 3818", "B3LYP-D4_atoms_Å": "V 0.000 0.000 0.000; O 1.477 -0.469 -1.038; C 1.116 -1.399 -2.053; C 0.981 -2.811 -1.443; C 0.035 -2.963 -0.252; O -0.361 -1.903 0.377; O -0.300 -4.101 0.102; C 2.175 -1.371 -3.169; C 3.611 -1.517 -2.697; O 3.923 -0.941 -1.542; O 4.468 -2.087 -3.354; C -0.268 -0.957 -2.604; O -0.928 -0.213 -1.779; O -0.676 -1.323 -3.707; H 0.673 -3.527 -2.218; H 1.973 -3.135 -1.087; H 1.973 -2.145 -3.918; H 2.125 -0.392 -3.677; O 0.966 0.169 1.849; O -1.778 0.679 0.832; O 0.458 2.066 -0.248; H 3.078 -0.580 -1.129; H 1.428 -0.612 2.196; H 1.555 0.928 1.996; H -2.627 0.521 0.386; H -1.848 1.535 1.287; H -0.289 2.649 -0.467; H 1.140 2.252 -0.915", "its_clusters_with_outer_waters": [{"hydrogen_bonds_given_to_the_outer_waters": 6, "hydrogen_bonds_taken_from_them": 7, "ωB97M-V_charge_on_them_e": 0.12, "B3LYP-D4_bonds_to_the_centre_Å": {"alcohol O of C₆H₅O₇": [1.893], "carboxyl O (like atom 4) of C₆H₅O₇": [1.981], "carboxyl O (like atom 2) of C₆H₅O₇": [2.038], "H₂O": [2.027, 2.089, 2.126]}, "ωB97M-V_chemical_potential_less_that_with_no_outer_waters_kJ_per_mol": -33.8}], "the_first_cluster's_B3LYP-D4_atoms_Å": "V 0.000 0.000 0.000; O 1.594 -0.269 -0.985; C 1.383 -1.121 -2.098; C 1.323 -2.590 -1.625; C 0.300 -2.915 -0.545; O -0.163 -1.966 0.188; O -0.034 -4.102 -0.373; C 2.486 -0.922 -3.165; C 3.883 -1.086 -2.602; O 4.526 -0.007 -2.204; O 4.424 -2.185 -2.503; C 0.009 -0.732 -2.712; O -0.790 -0.168 -1.871; O -0.270 -0.964 -3.893; H 1.152 -3.258 -2.480; H 2.305 -2.857 -1.201; H 2.351 -1.671 -3.954; H 2.377 0.076 -3.605; O 1.025 0.109 1.859; O -1.845 0.122 0.972; O -0.027 2.026 -0.052; H 3.946 0.827 -2.173; H 1.934 -0.271 1.764; H 1.182 1.051 2.129; H -2.149 -0.680 1.519; H -1.960 0.898 1.543; H -0.270 2.604 -0.829; H 0.511 2.527 0.610; O 3.484 -0.550 0.941; H 2.941 -0.533 0.117; H 4.151 -1.260 0.793; O 0.719 1.095 -5.581; H -0.009 1.397 -6.146; H 0.346 0.347 -5.069; O -0.779 3.432 -2.167; H -1.536 2.868 -2.482; H -1.147 4.314 -2.003; O -2.602 1.597 -2.926; H -3.416 1.601 -2.400; H -2.054 0.867 -2.550; O -0.143 -1.495 3.857; H -0.198 -0.988 4.681; H 0.278 -0.887 3.210; O -2.277 -4.287 1.197; H -1.439 -4.253 0.668; H -2.164 -5.033 1.804; O -2.515 -1.873 2.500; H -1.717 -1.813 3.078; H -2.433 -2.746 2.041; O 1.589 2.744 1.964; H 1.583 3.431 2.647; H 2.524 2.663 1.627; O 3.975 2.201 0.846; H 3.722 2.341 -0.091; H 3.934 1.220 0.943; O 1.469 3.073 -3.765; H 0.646 3.261 -3.260; H 1.210 2.378 -4.415; O 2.935 1.990 -1.774; H 2.454 2.419 -2.533; H 2.290 1.340 -1.408; O 5.283 -2.528 0.185; H 5.147 -2.443 -0.783; H 6.213 -2.295 0.327"}], "run_times": ["a search by a learned potential (OrbMol-v2, with a cheap continuum), with single points by B3LYP-D4 in C-PCM water in PySCF, 2 runs (3 to 22 atoms): 18 to 143 s each on 8 vCPUs (AMD EPYC).", "relaxation of the likeliest forms by B3LYP-D4 in C-PCM water, in PySCF, 3 runs (18 to 22 atoms): 375 to 1,194 s each on 8 vCPUs (AMD EPYC, Intel Xeon).", "a search by a learned potential (OrbMol-v2, with a cheap continuum), with single points and forces by B3LYP-D4 in C-PCM water in PySCF, 2 runs (22 atoms): 249 to 253 s each on 8 vCPUs (AMD EPYC).", "relaxation of the likeliest forms by B3LYP-D4 in C-PCM water, in PySCF (3 atoms): 17 s on 4 vCPUs (AMD EPYC).", "vibrations by B3LYP-D4 in C-PCM water, in PySCF (3 atoms): 5 s on 4 vCPUs (AMD EPYC).", "def2-TZVPD single points in PySCF, in four functionals in SMD water, and in ωB97M-V also in C-PCM and a vacuum, 9 runs (3 to 22 atoms): 11 to 808 s each on 4 vCPUs (AMD EPYC, Intel Xeon).", "vibrations by B3LYP-D4 in C-PCM water, in PySCF, 3 runs (18 to 22 atoms): 273 to 498 s each on 16 vCPUs (AMD EPYC).", "a search of outer waters by a learned potential (OrbMol-v2, with a cheap continuum), 7 runs (54 to 64 atoms): 601 to 1,425 s each on 32 vCPUs (AMD EPYC, Intel Xeon).", "relaxation with outer waters by B3LYP-D4 in C-PCM water, in PySCF, 6 runs (54 to 55 atoms): 632 to 1,602 s each on 16 vCPUs (AMD EPYC, Intel Xeon).", "vibrations with outer waters by B3LYP-D4 in C-PCM water, in PySCF, 21 runs (54 to 64 atoms): 1,545 to 4,189 s each on 32 vCPUs (AMD EPYC, Intel Xeon).", "def2-TZVPD single points in PySCF, in three functionals in SMD water, 3 runs (55 atoms): 1,370 to 1,705 s each on 16 vCPUs (AMD EPYC, Intel Xeon).", "a search by a learned potential (OrbMol-v2, with a cheap continuum), with single points by B3LYP-D4 in C-PCM water in PySCF (18 atoms): 146 s on 16 vCPUs (Intel Xeon).", "def2-TZVPD single points in PySCF, in three functionals in SMD water, 3 runs (54 atoms): 712 to 815 s each on 32 vCPUs (AMD EPYC).", "a search by a learned potential (OrbMol-v2, with a cheap continuum), with single points and forces by B3LYP-D4 in C-PCM water in PySCF (34 atoms): 1,927 s on 16 vCPUs (AMD EPYC).", "relaxation of the likeliest forms by B3LYP-D4 in C-PCM water, in PySCF, 2 runs (28 to 31 atoms): 377 to 3,897 s each on 16 vCPUs (AMD EPYC).", "def2-TZVPD single points in PySCF, in four functionals in SMD water, and in ωB97M-V also in C-PCM and a vacuum, 4 runs (28 to 31 atoms): 1,421 to 2,241 s each on 8 vCPUs (AMD EPYC, Intel Xeon).", "vibrations by B3LYP-D4 in C-PCM water, in PySCF, 2 runs (28 to 31 atoms): 1,524 to 1,998 s each on 32 vCPUs (AMD EPYC).", "relaxation with outer waters by B3LYP-D4 in C-PCM water, in PySCF (64 atoms): 1,845 s on 32 vCPUs (AMD EPYC).", "def2-TZVPD single points in PySCF, in three functionals in SMD water (64 atoms): 1,794 s on 60 vCPUs (Intel Xeon)."]}